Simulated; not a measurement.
{"formula": "Sc4Mg3Ni", "space_group": "P4/mmm", "property": "surface energy and work function", "of": {"face": "(1 0 1)", "terminations": ["Sc, with Sc at 0.86 Å beneath it as cut", "Mg, with Ni at 0.73 Å beneath it as cut"]}, "method": {"name": "r²SCAN on a slab", "program": "dft", "known_error": "In our r²SCAN tests, work functions were 0.2 eV too low on average and up to 0.7 (37 faces of 16 crystals), and five elements' mean surface energies within 21% of measurement; compounds' are untested."}, "notes": ["The slab has no spin, so any moment that Ni would take up at the face is left out.", "The surface stress is rough: in our test on one face of a metal, it went from 0.8 to 1.9 N/m with the mesh and the thickness.", "The cut isn't flat, but goes round some atoms.", "The cut breaks 22.1 Sc–Mg (3.18 to 3.24 Å), 7.4 Sc–Ni (2.73 Å), 7.4 Sc–Sc (3.22 Å) and 5.5 Mg–Mg (3.22 Å) bonds per nm², for the two new faces together.", "The slab's two sides differ, so its energy and stress are their means, and any pair of numbers is in the order of the terminations.", "The slab is bare and stoichiometric. A learned potential (PET-OMat) chose its cut and starting positions, from which r²SCAN relaxed it, with its middle held. A reconstruction may have been missed, and no other thickness was tried."], "values": {"mean_surface_energy_J_per_m2": 1.4, "work_function_eV": [3.3, 3.72], "mean_tensile_surface_stress_averaged_over_directions_N_per_m": 1.0, "outer_atoms_move_out_from_slab_middle_A": [{"Sc": -0.1}, {"Mg": 0.25}]}, "structure": {"cell": {"a": 3.221, "c": 16.542}, "sites": [["Sc", "2g", 0, 0, 0.1359], ["Sc", "2g", 0, 0, 0.4095], ["Mg", "1c", 0.5, 0.5, 0], ["Mg", "2h", 0.5, 0.5, 0.2698], ["Ni", "1d", 0.5, 0.5, 0.5]], "relaxed_in": "r²SCAN", "starting_structure": "a calculated one from the Alexandria database", "slab": {"atoms": 32, "thickness_A": 12.6, "surface_cell": {"a": 3.22, "b": 16.85, "gamma": 90.0}}}, "ground_state": {"method": "r²SCAN", "program": "dft", "energy_above_hull_meV_per_atom": 23, "magnetic_order": "none"}, "notes_on_the_results": {"notes": ["Relaxing forms new Mg–Ni bonds of 2.92 Å.", "Another cut of this face gives 1.35 J/m²."]}, "run_times": {"this_property": ["The learned potential PET-OMat, first guess at the structure, which DFT may not use (8 atoms): 8 s on 4 vCPUs (AMD EPYC).", "The learned potential PET-OMat, screening and relaxations of candidate slabs, 3 runs (at most 112 atoms): from 57 s (1 face) to 6.3 min (15 faces) on 16 vCPUs, summing to 8.4 min.", "r²SCAN relaxation in a fixed cell (8 atoms, 144 k-points, cell with vacuum, 4 steps): 51 s on 4 vCPUs (Intel Xeon).", "r²SCAN relaxation in a fixed cell, 4 runs (cell with vacuum): from 1.8 min (32 atoms, 36 k-points, 4 steps) to 9.4 min (64 atoms, 24 k-points, 6 steps) on 16 vCPUs (Intel Xeon), summing to 17 min.", "r²SCAN single point, 4 runs (8 atoms): from 46 s (1,156 k-points) to 1.8 min (1,428 k-points) on 4 vCPUs (Intel Xeon), summing to 5.0 min.", "r²SCAN single point, 5 runs: from 62 s (16 atoms, 714 k-points) to 3.6 min (64 atoms, 34 k-points, cell with vacuum) on 16 vCPUs (Intel Xeon), summing to 11 min.", "Together these used 10 vCPU-hours.", "These runs were for 5 cuts of its faces together."]}}